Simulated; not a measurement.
{"formula": "BiRu2O7", "space_group": "I2_12_12_1", "property": "band gap", "method": {"name": "HSE06, without phonons or spin–orbit coupling", "program": "dft", "known_error": "In our one test on a magnet of a 4d or 5d metal HSE06's gap was about 2 eV wider than the measured one, and in 44 magnetic insulators of 3d metals it missed by 0.7 eV on average."}, "notes": ["Whether the gap is direct is judged in the zone of the magnetic cell, which is twice as large as the crystal's primitive cell and folds its bands.", "Spin–orbit coupling, which is left out, may narrow or close this gap.", "In our tests on 266 insulators with bismuth, it took 0.45 eV off the gap in the median, and up to 1.7.", "HSE06 with spin–orbit coupling isn't set up here for magnets.", "The remaining notes are on the crystal's structure and ground state.", "Without a U, r²SCAN can turn an insulating oxide or halide with moments into a metal.", "The magnetic orders were compared without spin–orbit coupling, which is strong on Ru, and can change which is lowest.", "r²SCAN can give a metal moments that are too large, or that the real one lacks, and can choose the wrong order."], "caution": "Some of these results are doubtful; see the notes after them.", "structure": {"cell": {"a": 7.161, "b": 7.246, "c": 10.181}, "sites": [["Bi", "4b", 0.25, 0.199, 0], ["Ru", "4a", 0.9912, 0, 0.25], ["Ru", "4b", 0.25, 0.7401, 0], ["O", "4c", 0, 0.25, 0.1755], ["O", "4c", 0, 0.25, 0.5532], ["O", "4c", 0, 0.25, 0.8996], ["O", "8d", 0.1907, 0.4376, 0.3728], ["O", "8d", 0.1929, 0.0477, 0.3785]], "relaxed_in": "r²SCAN", "starting_structure": "a calculated one from the Materials Project"}, "values": {"band_gap_eV": 0.44, "gap_type": "indirect", "least_direct_gap_eV": 0.51, "band_gap_with_spin_orbit_eV": null}, "ground_state": {"method": "r²SCAN", "program": "dft", "energy_above_hull_meV_per_atom": 94, "band_gap_eV": 0.0, "band_gap_with_spin_orbit_eV": 0.0, "magnetic_order": "antiferromagnetic"}, "notes_on_the_results": {"notes": ["HSE06 can hold up moments and open a false gap in a compound of a 4d or 5d metal that is really a metal, as many ruthenates and molybdates are."]}, "run_times": {"this_property": ["HSE06 single point with band energies, 2 runs (40 atoms, 36 k-points, spin-polarised): 3.6 min (bands at 5 k-points) and 4.5 min (bands at 10 k-points) on 32 vCPUs (AMD EPYC).", "PBEsol+U single point, 6 runs (40 atoms, 4 k-points, spin-polarised): 11 to 23 s each on 4 vCPUs, summing to 85 s.", "PBEsol+U search for the lowest filling of the orbitals (40 atoms, 4 k-points, spin-polarised, light settings): 32 s on 4 vCPUs (AMD EPYC 9R45).", "HSE06 single point with band energies (40 atoms, 36 k-points, bands at 10 k-points, spin-polarised): 21 min on 32 vCPUs (AMD EPYC).", "Together these used 16 vCPU-hours."]}}